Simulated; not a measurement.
{"material": "P-6m2 MoP(10-11) on Cmcm YGe(010)", "family": "joints between two conductors", "design": {"substrate": "YGe", "film": "MoP", "fit": 1}, "method": "One abrupt interface between two stoichiometric slabs in vacuum, at 0 K, with the film strained to the substrate. Indices are on the axes of each space group's standard setting. Each crystal was relaxed beforehand in r²SCAN+rVV10 in VASP. The learned potential PET-MAD ranked its faces and endings, and with D3 chose the arrangement, and but for magnetic metals and some other magnets set the film's thinning and inner displacements and each slab's far face, which DFT holds as they are. On earlier builds of our DFT code (PAW, 480 eV, dipole correction), r²SCAN+rVV10 first relaxed up to 6 Å on each side of the interface, and the same atoms of each slab alone, for up to three pairs of endings. The values are those of the pair with the highest work of separation less the cost of its two cuts, which is the potential's less what the bare slabs gain in DFT.", "check_against_measurements": {"summary": "The works were compared with published values for 30 pairs. The 6 pairs of solid elements, whose values rest on estimated surface energies, were 0.27 J/m² off (root mean square), but the 24 of a metal on a carbide, nitride or boride, mostly measured as liquid drops and then raised by 28% (the median by which the solid metals' calculated surface energies exceed their liquids' measured surface tensions), were 1.3 J/m² too high on average, and their differences hardly beat predicting none (1.15 against 1.26 J/m²). The work functions of 41 faces, nearly all of elements, were 0.31 eV off, and 0.11 eV too low on average. Works between other compounds, and the distance, are unchecked. About a fifth of the library was added after this comparison: most of its magnets, ordered alloys and semimetals, every crystal of over 24 atoms, and those with Pr, Nd or a noble gas.", "properties": {"work of separation": {"bar": "missed, with an error in a change of 1.18 J/m², against a bar of 0.45 and 1.44 for predicting no change", "least_change_taken_as_resolved": "1.45 J/m²"}, "contact potential": {"bar": "missed, with an error in a change of 0.41 eV, against a bar of 0.30 and 0.82 for predicting no change", "least_change_taken_as_resolved": "0.45 eV"}}}, "warnings": ["Nothing tests how far the two crystals would react in time, or whether this interface could be grown. Other faces, endings or oxygen contents can give very different values."], "caution": "Some of these results are doubtful; see the notes after them.", "substrate": {"formula": "YGe", "space_group": "Cmcm", "lattice_lengths_A": [4.276, 10.685, 3.942], "face": "(010)", "cells_in_the_ending": 1, "outer_planes_before_relaxing": "Ge, Y at 0.6 Å, Y at 3.0 Å", "on_the_relaxed_bare_face": "each element's outermost atom lies at a depth of 0.0 Å for Ge and 0.2 Å for Y", "bare_work_function_eV": 4.44}, "film": {"formula": "MoP", "space_group": "P-6m2", "lattice_lengths_A": [3.229, 3.229, 3.18], "face": "(10-11)", "cells_in_the_ending": 1, "outer_planes_before_relaxing": "Mo, P at 0.4 Å, Mo at 2.1 Å, P at 2.5 Å", "on_the_relaxed_bare_face": "each element's outermost atom lies at a depth of 0.0 Å for P and 0.1 Å for Mo", "note": "The lattice lengths are the unstrained crystal's, and the bare levels the strained film's.", "bare_work_function_eV": 4.62}, "fit": "5 cells of MoP(10-11) on 4 of YGe(010), with [10-1-2] along [100], in 67.4 Å² and 108 atoms; the film is strained by +1.0% and −2.3% in the plane and +0.5% along its normal", "values": {"work_of_separation_J_per_m2": 3.24, "shortest_distance_across_A": 2.51, "contact_potential_eV": 0.19}, "standard_errors": {}, "definitions": {"work_of_separation_J_per_m2": "The energy to part the interface into two relaxed slabs, with the film still strained.", "shortest_distance_across_A": "The shortest distance between an atom of the substrate and one of the film.", "contact_potential_eV": "The film's work function less the substrate's, on the bare faces that join."}, "search": ["the learned potential PET-MAD, with D3's dispersion, relaxed 32 placings of 2 pairs of endings, and has a work of separation of 3.29 J/m² for this one", "YGe ends, before relaxing and in one cell of its face, in Ge, Y at 0.6 Å, Y at 3.0 Å", "MoP ends, before relaxing and in one cell of its face, in Mo, P at 0.4 Å, Mo at 2.1 Å, P at 2.5 Å"], "other_endings": ["in the same DFT with YGe ending in Y, Ge at 0.6 Å, Ge at 2.4 Å, Y at 3.0 Å, which ranks 0.13 J/m² behind: contact potential +2.03 eV and work of separation 3.09 J/m², with a bare work function of 2.60 eV for YGe and P–Y nearest across (its joined cell's furthest atom, of Ge, moved 0.45 Å)"], "bonding": "shortest distance across 2.51 Å (Mo–Ge, the film's atom first); contacts within 1.17 times their covalent radii and 0.7 Å of both atoms' shortest: Mo–Ge 10.4 per nm² at 2.51–2.97 Å, P–Y 8.9 per nm² at 2.77–3.13 Å, Mo–Y 3.0 per nm² at 3.25 Å", "structure": {"cell_A": [[0.0, 8.553, 0.0], [-7.884, -4.276, 0.0], [0.0, 0.0, 40.32]], "symbols": "Ge Y Y Ge Ge Y Y Ge Ge Y Y Ge Ge Y Y Ge Ge Y Y Ge Ge Y Y Ge Ge Y Y Ge Ge Y Y Ge Ge Y Y Ge Ge Y Y Ge Ge Y Y Ge Ge Y Y Ge P Mo P Mo P Mo P Mo P Mo P Mo P Mo P Mo P Mo P Mo P Mo P Mo P Mo P Mo P Mo P Mo P Mo P Mo P Mo P Mo P Mo P Mo P Mo P Mo P Mo P Mo P Mo P Mo P Mo P Mo", "substrate_atoms": 48, "positions_from_the_learned_potential_A": [[-2.96, -0.0, 6.65], [-0.99, 2.14, 6.88], [-2.96, -0.0, 9.47], [-0.99, 2.14, 10.09], [-2.96, 2.14, 11.86], [-0.99, 0.0, 12.44], [-2.96, 2.14, 14.82], [-0.99, 4.28, 15.4], [-2.94, 0.0, 17.19], [-1.0, 2.14, 17.81], [-3.01, 4.45, 20.47], [-1.26, 2.14, 20.65], [-2.96, 4.28, 6.65], [-0.99, 6.41, 6.88], [-2.96, 4.27, 9.47], [-0.99, 6.41, 10.09], [-2.96, 6.41, 11.86], [-0.99, 4.28, 12.44], [-2.96, 6.41, 14.82], [-0.99, -0.0, 15.4], [-2.95, 4.27, 17.2], [-0.97, 6.41, 17.81], [-2.92, -0.15, 20.31], [-0.71, 6.41, 20.65], [-6.91, 4.28, 6.65], [-4.93, -2.14, 6.88], [-6.9, 4.27, 9.47], [-4.93, -2.14, 10.09], [-6.9, -2.14, 11.86], [-4.93, 4.28, 12.44], [-6.9, -2.14, 14.82], [-4.93, -0.0, 15.4], [-6.91, 4.27, 17.2], [-4.93, -2.14, 17.65], [-6.94, -0.16, 20.31], [-4.93, -2.08, 20.29], [-6.91, -0.0, 6.65], [-4.93, 2.14, 6.88], [-6.9, -0.0, 9.47], [-4.93, 2.14, 10.09], [-6.9, 2.14, 11.86], [-4.93, 0.0, 12.44], [-6.9, 2.14, 14.82], [-4.93, 4.28, 15.4], [-6.91, 0.01, 17.19], [-4.93, 2.15, 17.84], [-6.86, 4.46, 20.48], [-4.93, 2.05, 20.72], [-6.52, 3.44, 33.67], [-6.52, -2.64, 33.16], [-0.21, 0.97, 31.51], [-6.52, 3.39, 31.16], [-0.21, 7.07, 29.42], [-0.21, 0.95, 29.07], [-6.51, 4.62, 27.3], [-0.2, 7.07, 26.99], [-0.21, 2.17, 25.27], [-6.5, 4.62, 24.87], [-0.22, 8.26, 23.03], [-1.81, 6.39, 22.95], [-4.94, -0.83, 33.67], [-4.94, 1.63, 33.16], [-6.52, 0.97, 31.51], [-4.94, -0.89, 31.16], [-6.52, -1.49, 29.42], [-6.52, 0.95, 29.07], [-4.94, 0.36, 27.3], [-6.5, -1.48, 26.99], [-6.52, 2.18, 25.18], [-4.94, 0.34, 24.85], [-6.52, -0.32, 23.03], [-0.18, 2.11, 22.95], [-3.36, 3.44, 33.67], [-3.36, 5.91, 33.16], [-4.94, 5.25, 31.51], [-3.36, 3.39, 31.16], [-4.94, 2.79, 29.42], [-4.94, 5.23, 29.07], [-3.37, 4.62, 27.3], [-4.94, 2.78, 26.96], [-4.94, -2.1, 25.21], [-3.37, 4.62, 24.87], [-4.94, 3.92, 22.88], [-6.59, 2.12, 22.79], [-1.79, -0.83, 33.67], [-1.78, 1.63, 33.16], [-3.36, 0.97, 31.51], [-1.79, -0.89, 31.16], [-3.36, -1.49, 29.42], [-3.36, 0.95, 29.07], [-1.79, 0.35, 27.31], [-3.37, -1.48, 26.99], [-3.36, 2.18, 25.18], [-1.78, 0.34, 24.89], [-3.35, -0.32, 23.03], [-4.93, -2.18, 22.8], [-0.21, 3.44, 33.67], [-0.21, 5.91, 33.16], [-1.79, 5.25, 31.51], [-0.21, 3.39, 31.16], [-1.79, 2.79, 29.42], [-1.79, 5.23, 29.07], [-0.21, 4.62, 27.31], [-1.79, 2.79, 26.98], [-1.78, 6.45, 25.28], [-0.21, 4.62, 24.89], [-1.77, 3.98, 23.03], [-3.28, 2.12, 22.79]], "relaxed_positions_A": [[-2.96, -0.0, 6.65], [-0.99, 2.14, 6.88], [-2.96, -0.0, 9.47], [-0.99, 2.14, 10.09], [-2.96, 2.14, 11.86], [-0.99, 0.0, 12.44], [-2.96, 2.14, 14.82], [-0.99, 4.28, 15.4], [-2.95, 0.01, 17.2], [-0.99, 2.14, 17.8], [-3.0, 4.42, 20.47], [-1.23, 2.13, 20.65], [-2.96, 4.28, 6.65], [-0.99, 6.41, 6.88], [-2.96, 4.27, 9.47], [-0.99, 6.41, 10.09], [-2.96, 6.41, 11.86], [-0.99, 4.28, 12.44], [-2.96, 6.41, 14.82], [-0.99, 0.0, 15.4], [-2.94, 4.27, 17.2], [-0.98, 6.41, 17.8], [-2.95, -0.11, 20.31], [-0.75, 6.42, 20.65], [-6.91, 4.28, 6.65], [-4.93, -2.14, 6.88], [-6.9, 4.27, 9.47], [-4.93, -2.14, 10.09], [-6.9, -2.14, 11.86], [-4.93, 4.28, 12.44], [-6.9, -2.14, 14.82], [-4.93, 0.0, 15.4], [-6.91, 4.27, 17.2], [-4.92, -2.15, 17.63], [-6.91, -0.11, 20.31], [-4.93, -2.09, 20.29], [-6.91, -0.0, 6.65], [-4.93, 2.14, 6.88], [-6.9, -0.0, 9.47], [-4.93, 2.14, 10.09], [-6.9, 2.14, 11.86], [-4.93, 0.0, 12.44], [-6.9, 2.14, 14.82], [-4.93, 4.28, 15.4], [-6.91, 0.01, 17.2], [-4.93, 2.16, 17.83], [-6.86, 4.42, 20.48], [-4.93, 2.08, 20.73], [-6.52, 3.37, 33.7], [-6.52, -2.72, 33.19], [-0.21, 0.9, 31.54], [-6.52, 3.32, 31.19], [-0.21, 7.0, 29.45], [-0.21, 0.88, 29.1], [-6.51, 4.57, 27.31], [-0.2, 7.01, 27.01], [-0.21, 2.16, 25.28], [-6.5, 4.61, 24.87], [-0.2, 8.27, 23.04], [-1.84, 6.41, 22.93], [-4.94, -0.9, 33.7], [-4.94, 1.56, 33.19], [-6.52, 0.9, 31.54], [-4.94, -0.96, 31.19], [-6.52, -1.56, 29.45], [-6.52, 0.88, 29.1], [-4.94, 0.31, 27.32], [-6.5, -1.54, 27.01], [-6.51, 2.16, 25.2], [-4.94, 0.32, 24.86], [-6.52, -0.29, 23.05], [-0.14, 2.13, 22.93], [-3.36, 3.37, 33.7], [-3.36, 5.84, 33.19], [-4.94, 5.18, 31.54], [-3.36, 3.32, 31.19], [-4.94, 2.72, 29.45], [-4.94, 5.16, 29.1], [-3.37, 4.58, 27.31], [-4.94, 2.73, 26.98], [-4.94, -2.1, 25.23], [-3.38, 4.61, 24.87], [-4.94, 3.96, 22.89], [-6.58, 2.16, 22.79], [-1.79, -0.9, 33.7], [-1.78, 1.56, 33.19], [-3.36, 0.9, 31.54], [-1.79, -0.96, 31.19], [-3.36, -1.56, 29.45], [-3.36, 0.88, 29.1], [-1.79, 0.3, 27.33], [-3.37, -1.54, 27.01], [-3.36, 2.16, 25.2], [-1.78, 0.33, 24.89], [-3.35, -0.29, 23.04], [-4.93, -2.16, 22.8], [-0.21, 3.37, 33.7], [-0.21, 5.84, 33.19], [-1.79, 5.18, 31.54], [-0.21, 3.32, 31.19], [-1.79, 2.72, 29.45], [-1.79, 5.16, 29.1], [-0.21, 4.57, 27.32], [-1.79, 2.74, 27.01], [-1.78, 6.43, 25.28], [-0.21, 4.6, 24.89], [-1.79, 3.99, 23.04], [-3.29, 2.16, 22.79]], "largest_force_eV_per_A": 0.048}, "notes_on_the_results": {"warnings": [""]}, "run_times": ["structure search with the learned potential PET-MAD and D3 (108 atoms): 184 s on 16 vCPUs (AMD EPYC).", "r²SCAN+rVV10 relaxation of a slab in our DFT code, 4 runs (48 to 108 atoms): 24 to 260 s each on 16 vCPUs (AMD EPYC).", "r²SCAN+rVV10 single point of a slab in our DFT code, 4 runs (48 to 108 atoms): 46 to 205 s each on 16 vCPUs (AMD EPYC).", "r²SCAN+rVV10 relaxation of a slab in our DFT code (48 atoms): 63 s on 16 vCPUs (AMD EPYC).", "r²SCAN+rVV10 single point of a slab in our DFT code (48 atoms): 76 s on 16 vCPUs (AMD EPYC).", "r²SCAN+rVV10 single point of a slab in our DFT code, 2 runs (108 atoms): 131 to 169 s each on 16 vCPUs (AMD EPYC).", "r²SCAN+rVV10 single point of a slab in our DFT code, 4 runs (48 to 60 atoms): 33 to 61 s each on 8 vCPUs (AMD EPYC).", "r²SCAN+rVV10 relaxation of a slab in our DFT code (48 atoms): 46 s on 8 vCPUs (AMD EPYC)."]}